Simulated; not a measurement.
{"material": "amorphous Si₆₄Al₂₇Ti₉ oxide", "family": "silicate glasses and oxynitrides", "design": {"base": "Si", "second": "Al", "second_percent": 27, "third": "Ti", "third_percent": 9, "fourth": null, "fourth_percent": 0, "nitrogen": 0}, "nominal_atomic_percent": {"Al": 9.42, "O": 65.1, "Si": 22.34, "Ti": 3.14}, "method": "One cell of this glass, which learned potentials quenched from the melt and DFT then relaxed. One cell's values scatter about the glass's. Springs kept the hot anions from pairing. So fast a quench leaves more disorder than a real glass has, and the composition may really crystallise or unmix. VASP then calculated the cells in r²SCAN+rVV10 at one k-point, without spin. A cell counts as relaxed if no force is over 0.15 eV/Å. A learned potential proposes how the ions follow a strain or a field, and directions in which it slides are pinned. That can leave one cell's modulus a fifth too high. The moduli are Voigt's averages, an upper bound. Neighbours are counted within 1.32 times the cation's usual distance to its three nearest anions, and their means are over the cations. The mean bond length averages each kind of bond's median. The formation energy is from the elements' crystals and molecules, whose runs had their own cutoff and k-meshes, with no correction. The electrons' responses are plain r²SCAN's. The spectrum is of independent electrons on a finer mesh, with the empty bands raised by HSE06's shift. Tauc's line is fitted where α is 30,000 to 100,000 per cm, and no gap is given where it ends well below the cells' lowest transitions. The index is at 633 nm, from ε∞ in a finite field, with that spectrum's dispersion.", "check_against_measurements": {"summary": "Against measurements on dense films and bulk glasses of oxides and oxynitrides, this method's mean error, and its root-mean-square error in a change, were: density 1% low and 5% (45 cases); Young's modulus 18% low and 21% (29 cases); index 1% high and 3% (34 cases); dielectric constant κ 3% low and 37% (76 cases); Tauc gap 13% low and 23% (31 cases, and 1 with no value). Over amorphous materials of all sorts, they were 1% high and 2% for 50 bond lengths, and 1% high and 13% for 53 coordination numbers. No formation energy or thermal conductivity was compared.", "properties": {"density": {"bar": "met", "least_change_taken_as_resolved": "12%"}, "Young's modulus": {"bar": "missed, with an error in a change of 21% (23% among films), against a bar of 11% and 64% for predicting no change", "least_change_taken_as_resolved": "26%"}, "refractive index": {"bar": "missed, with an error in a change of 4.1% among films, against a bar of 3.5% and 19% for predicting no change", "least_change_taken_as_resolved": "7%"}, "dielectric constant κ": {"bar": "missed, with an error in a change of 37% (45% among films), against a bar of 15% and 90% for predicting no change", "least_change_taken_as_resolved": "57%"}, "Tauc gap": {"bar": "missed, with an error in a change of 23%, against a bar of 9% and 39% for predicting no change", "least_change_taken_as_resolved": "26%"}, "mean bond length": {"bar": "missed, with an error in a change of 2.7% among films, against a bar of 2% and 22% for predicting no change", "least_change_taken_as_resolved": "4%"}, "mean coordination number": {"bar": "missed, with an error in a change of 13% (15% among films), against a bar of 10% and 69% for predicting no change", "least_change_taken_as_resolved": "17%"}}}, "atoms_in_the_cell": {"Al": 10, "O": 67, "Si": 23, "Ti": 3}, "density_g_per_cm3": 2.398, "youngs_modulus_gpa": 68.211, "mean_coordination": 4.083, "mean_bond_length_angstrom": 1.691, "formation_energy_ev_per_atom": -3.016, "static_dielectric_constant": 4.524, "refractive_index": 1.54, "tauc_gap_ev": 4.108, "bulk_modulus_gpa": 40.764, "shear_modulus_gpa": 27.93, "electronic_dielectric_constant": 2.336, "hse06_gap_between_levels_at_gamma_ev": 4.694, "failures": [], "structure_from_the_learned_potential": {"cubic_cell_side_angstrom": 11.398, "positions_angstrom": {"Al": [[10.816, 10.759, 1.951], [6.594, 3.234, 6.795], [6.267, 1.557, 8.7], [5.672, 10.818, 10.289], [8.463, 0.471, 2.762], [8.616, 0.94, 10.707], [7.929, 0.585, 6.043], [3.183, 0.159, 5.104], [8.724, 3.648, 9.39], [7.539, 2.612, 0.953]], "O": [[2.473, 2.705, 7.516], [2.19, 3.797, 2.563], [1.377, 6.177, 5.165], [4.635, 2.355, 9.036], [8.07, 0.841, 1.08], [7.206, 6.968, 10.759], [10.468, 7.186, 4.753], [5.969, 2.81, 0.335], [0.708, 6.384, 9.443], [4.921, 11.089, 5.148], [6.303, 6.13, 3.869], [9.304, 0.726, 6.983], [0.339, 1.062, 7.701], [4.622, 6.92, 8.746], [9.747, 3.19, 4.138], [2.938, 6.521, 10.769], [0.116, 9.512, 5.311], [0.243, 5.656, 2.825], [7.656, 3.117, 2.604], [4.483, 8.901, 7.015], [7.037, 0.571, 9.989], [6.975, 9.376, 7.877], [3.717, 6.417, 6.3], [3.188, 1.64, 4.165], [7.145, 7.312, 6.138], [6.882, 10.505, 3.034], [2.621, 10.028, 4.542], [1.065, 5.045, 0.401], [5.079, 5.054, 10.692], [8.434, 7.285, 8.424], [4.473, 0.287, 11.211], [4.959, 3.753, 6.897], [5.184, 11.233, 8.602], [10.756, 10.015, 0.4], [9.673, 7.798, 10.693], [7.2, 3.171, 8.496], [9.94, 2.883, 8.433], [0.767, 10.602, 2.913], [9.193, 8.87, 6.438], [5.444, 7.416, 1.345], [8.031, 8.098, 3.701], [2.898, 4.114, 5.009], [7.424, 3.624, 5.348], [9.845, 0.529, 9.595], [2.308, 7.943, 8.012], [7.675, 8.785, 1.13], [7.164, 10.437, 5.622], [9.256, 10.222, 2.703], [3.313, 4.698, 8.827], [1.134, 8.076, 3.377], [2.27, 0.921, 9.412], [3.409, 3.089, 0.07], [3.53, 6.348, 3.672], [0.693, 7.689, 0.307], [2.73, 0.265, 6.781], [6.564, 1.361, 6.906], [8.583, 2.722, 10.923], [4.816, 4.596, 1.855], [11.27, 7.591, 7.218], [5.809, 9.215, 10.784], [5.654, 8.645, 4.375], [10.236, 1.04, 2.63], [8.023, 1.258, 4.333], [0.765, 2.422, 4.178], [11.154, 3.295, 1.863], [8.988, 5.261, 9.91], [0.29, 8.967, 9.46]], "Si": [[0.793, 7.733, 8.514], [1.926, 1.183, 7.814], [10.214, 1.311, 8.198], [6.055, 10.211, 4.443], [10.619, 8.317, 5.935], [6.471, 8.071, 0.26], [11.022, 8.68, 10.933], [1.195, 9.564, 4.051], [0.437, 6.752, 3.981], [7.945, 8.229, 7.246], [8.158, 2.961, 4.115], [1.329, 6.395, 10.954], [4.799, 3.884, 0.399], [6.799, 7.471, 4.585], [2.92, 5.738, 5.059], [8.615, 6.798, 9.959], [3.768, 7.522, 7.489], [2.318, 2.965, 3.992], [7.967, 9.244, 2.598], [10.867, 2.463, 3.224], [4.005, 5.82, 9.769], [3.829, 3.432, 7.969], [0.868, 4.48, 1.891]], "Ti": [[4.971, 6.187, 2.615], [3.566, 1.574, 10.457], [5.58, 10.288, 7.123]]}}, "structure_relaxed_by_dft": {"cubic_cell_side_angstrom": 11.386, "positions_angstrom": {"Al": [[10.8, 10.763, 1.949], [6.578, 3.198, 6.799], [6.24, 1.536, 8.718], [5.651, 10.788, 10.292], [8.444, 0.457, 2.759], [8.615, 0.905, 10.689], [7.909, 0.557, 6.028], [3.187, 0.168, 5.078], [8.72, 3.626, 9.375], [7.537, 2.585, 0.945]], "O": [[2.462, 2.689, 7.533], [2.18, 3.814, 2.556], [1.366, 6.171, 5.169], [4.614, 2.338, 9.066], [8.076, 0.821, 1.073], [7.213, 6.942, 10.764], [10.443, 7.203, 4.754], [5.964, 2.795, 0.339], [0.728, 6.419, 9.42], [4.917, 11.097, 5.116], [6.3, 6.098, 3.899], [9.291, 0.711, 6.952], [0.343, 1.027, 7.675], [4.633, 6.915, 8.74], [9.739, 3.173, 4.149], [2.95, 6.529, 10.769], [0.089, 9.552, 5.254], [0.223, 5.652, 2.833], [7.661, 3.095, 2.594], [4.519, 8.887, 6.972], [7.024, 0.545, 9.989], [6.978, 9.446, 7.88], [3.713, 6.406, 6.304], [3.199, 1.636, 4.117], [7.119, 7.36, 6.149], [6.881, 10.497, 3.02], [2.624, 10.018, 4.531], [1.051, 5.072, 0.403], [5.079, 5.043, 10.695], [8.412, 7.325, 8.421], [4.478, 0.284, 11.232], [4.948, 3.72, 6.91], [5.146, 11.225, 8.615], [10.716, 10.028, 0.395], [9.677, 7.789, 10.671], [7.193, 3.132, 8.491], [9.937, 2.849, 8.43], [0.799, 10.604, 2.861], [9.181, 8.911, 6.434], [5.462, 7.391, 1.368], [8.023, 8.085, 3.705], [2.894, 4.107, 5.007], [7.41, 3.587, 5.355], [9.833, 0.484, 9.565], [2.336, 7.983, 8.007], [7.677, 8.784, 1.122], [7.14, 10.406, 5.601], [9.261, 10.201, 2.711], [3.307, 4.697, 8.83], [1.122, 8.072, 3.37], [2.276, 0.876, 9.4], [3.393, 3.09, 0.083], [3.513, 6.352, 3.672], [0.704, 7.717, 0.3], [2.753, 0.269, 6.76], [6.542, 1.317, 6.913], [8.573, 2.694, 10.901], [4.815, 4.575, 1.878], [11.285, 7.654, 7.194], [5.79, 9.182, 10.776], [5.631, 8.626, 4.328], [10.222, 1.03, 2.637], [8.015, 1.235, 4.33], [0.776, 2.408, 4.169], [11.135, 3.29, 1.861], [8.977, 5.253, 9.853], [0.301, 9.0, 9.449]], "Si": [[0.812, 7.773, 8.494], [1.928, 1.159, 7.81], [10.205, 1.28, 8.173], [6.03, 10.193, 4.418], [10.602, 8.356, 5.914], [6.47, 8.048, 0.27], [11.009, 8.698, 10.914], [1.198, 9.571, 4.017], [0.423, 6.752, 3.988], [7.931, 8.278, 7.248], [8.147, 2.938, 4.113], [1.337, 6.417, 10.939], [4.792, 3.87, 0.415], [6.783, 7.463, 4.586], [2.912, 5.734, 5.06], [8.612, 6.795, 9.94], [3.785, 7.527, 7.48], [2.325, 2.967, 3.974], [7.971, 9.226, 2.596], [10.857, 2.453, 3.225], [4.013, 5.817, 9.768], [3.818, 3.415, 7.992], [0.852, 4.489, 1.886]], "Ti": [[4.971, 6.171, 2.638], [3.538, 1.547, 10.484], [5.56, 10.316, 7.122]]}}, "run_times": ["melt and quench on the learned potential PET-MAD-S 1.6 (with VASP's single points, to correct its pressure), 6 runs (98 to 103 atoms): 6,575 to 6,959 s each on 4 vCPUs (AMD EPYC).", "r²SCAN+rVV10 relaxation in VASP, 6 runs (98 to 103 atoms): 387 to 978 s each on 16 vCPUs (AMD EPYC, Intel Xeon).", "r²SCAN response to a field in VASP, 4 runs (98 to 103 atoms): 806 to 2,066 s each on 16 vCPUs (AMD EPYC, Intel Xeon).", "r²SCAN response to a field in VASP (again, by damped steps, as the Born charges had missed their sum rule), 4 runs (98 to 103 atoms): 1,167 to 2,447 s each on 16 vCPUs (AMD EPYC, Intel Xeon).", "r²SCAN+rVV10 force constants in VASP, 4 runs (98 to 103 atoms): 541 to 666 s each on 16 vCPUs (AMD EPYC, Intel Xeon).", "r²SCAN+rVV10 elastic constants in VASP, 6 runs (98 to 103 atoms): 732 to 1,309 s each on 16 vCPUs (AMD EPYC, Intel Xeon).", "HSE06 levels in VASP, 4 runs (98 to 103 atoms): 135 to 204 s each on 16 vCPUs (AMD EPYC, Intel Xeon).", "r²SCAN optical spectrum in VASP, 4 runs (98 to 103 atoms): 500 to 772 s each on 16 vCPUs (AMD EPYC)."]}